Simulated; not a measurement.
{"formula": "BaTiSi2O7", "space_group": "C2", "property": "band gap", "method": {"name": "HSE06, without phonons or spin–orbit coupling, but for the values that name the coupling", "program": "dft"}, "notes": ["Coordinates of k are in the reciprocal axes of the conventional cell."], "structure": {"cell": {"a": 7.015, "b": 8.455, "c": 4.662, "beta": 97.37}, "sites": [["Ba", "2a", 0, 0, 0], ["Ti", "2a", 0, 0.5847, 0], ["Si", "4c", 0.2105, 0.2653, 0.4322], ["O", "2b", 0, 0.189, 0.5], ["O", "4c", 0.1492, 0.7656, 0.2699], ["O", "4c", 0.1551, 0.4267, 0.2414], ["O", "4c", 0.1957, 0.6357, 0.7728]], "relaxed_in": "r²SCAN", "starting_structure": "a calculated one from the Alexandria database"}, "values": {"band_gap_eV": 4.27, "gap_type": "indirect", "valence_top_at": "zone-boundary point k = (0, 1, 0.5)", "conduction_bottom_at": "zone-boundary point k = (0, 1, 0)", "least_direct_gap_eV": 4.37, "least_direct_gap_at": "Γ", "band_gap_with_spin_orbit_eV": 4.26}, "ground_state": {"method": "r²SCAN", "program": "dft", "energy_above_hull_meV_per_atom": 142, "band_gap_eV": 2.99, "magnetic_order": "none"}, "notes_on_the_results": {"notes": ["The gap with spin–orbit coupling is HSE06's, less the 0.01 eV that the coupling takes from the gap in r²SCAN on this structure.", "The remaining notes are on the crystal's structure and ground state.", "Another structure of this formula, in space group P-1, lies 118 meV per atom below the crystal."], "on_the_method": {"known_error": "In our tests on 35 oxides of early transition metals to which it gave over 4 eV, HSE06's gap was always wider than the measured one, mostly an edge of absorption, by 1.0 eV on average."}}, "run_times": {"this_property": ["HSE06 single point with band energies (11 atoms, 75 k-points, bands at 5 k-points): 9 s on 16 vCPUs (AMD EPYC).", "r²SCAN+SOC single point with band energies (11 atoms, 75 k-points, with a search for the band edges over many further k-points): 29 s on 16 vCPUs (Intel Xeon).", "Together these used 10 vCPU-minutes.", "Of these, the runs added for a study of the band edges with spin–orbit coupling (methods run: r²SCAN+SOC) used 7.7 vCPU-minutes.", "A calculation may also rest on runs that weren't added for it."]}}